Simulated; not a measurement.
{"formula": "GeB2S4", "space_group": "Cccm", "property": "band gap under pressure", "method": {"name": "r²SCAN, from cells of slightly less and more volume with the shape and atoms relaxed, at 0 K", "program": "dft", "known_error": "In our tests of r²SCAN on nine mostly stiff crystals without moments, the gap's dE/d ln V was on average 1.0 eV from the measured one and its dE/dP 7 meV per GPa, though a soft crystal's error per GPa can be many times that."}, "notes": ["The remaining notes are on the crystal's structure and ground state.", "The gap in r²SCAN is typically 20 to 30% too narrow, by our tests."], "caution": "Some of these results are doubtful; see the notes after them.", "structure": {"cell": {"a": 5.146, "b": 9.616, "c": 9.637}, "sites": [["Ge", "4a", 0, 0, 0.25], ["B", "8l", 0.0006, 0.2561, 0], ["S", "8k", 0.25, 0.25, 0.1492], ["S", "8l", 0.2399, 0.8988, 0]], "relaxed_in": "r²SCAN", "starting_structure": "a guess, made by putting other elements into a structure that a learned potential had relaxed, and scaling its cell"}, "values": {"gap_slope_with_pressure_meV_per_GPa": 17.6, "gap_slope_with_log_volume_eV": -0.97, "least_direct_gap_slope_with_log_volume_eV": null, "hydrostatic_bulk_modulus_GPa": 55.0}, "ground_state": {"method": "r²SCAN", "program": "dft", "energy_above_hull_meV_per_atom": 125, "band_gap_eV": 2.03, "magnetic_order": "none"}, "notes_on_the_results": {"notes": ["With 2% less and more volume (steps of 0.02 in ln V), and the shape and atoms relaxed, the pressure changes by +1.15 and −1.05 GPa, which is a bulk modulus of 55.0 GPa. Each 1% of volume changes a by 0.17%, b by 0.42% and c by 0.42%.", "The r²SCAN gap changes by +19 meV when squeezed and by −20 meV when stretched, so dE/d ln V is −0.97 eV and dE/dP is 17.6 meV per GPa.", "The least direct gap changes by +18 meV when squeezed and by −40 meV when stretched. Those make no single slope. The squeezed side alone gives a dE/d ln V of −0.92 eV and the stretched side −1.99, and neither counts as a result.", "A small strain leads to a lower energy, so the structure may be unstable, and these results are for it with its symmetry kept.", "A slope of under 1 eV in the volume is within the method's error, so even its sign is unsure."]}, "run_times": {"this_property": ["r²SCAN relaxation in a fixed cell, 6 runs (14 atoms, 180 k-points): from 8 s (1 step) to 15 s (4 steps) on 16 vCPUs (AMD EPYC), summing to 62 s.", "r²SCAN single point with band energies, 3 runs (14 atoms, 48 k-points, bands at 51 k-points): 15 to 16 s each on 4 vCPUs (AMD EPYC), summing to 46 s.", "Together these used 20 vCPU-minutes."]}}